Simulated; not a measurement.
{"formula": "YScCo2Ge2", "space_group": "P-3m1", "property": "magnetic ordering temperature, exchange couplings and magnons", "method": {"name": "r²SCAN linear response, with a classical Monte Carlo", "program": "The DFT code and UppASD 6.0.2"}, "notes": ["The spins are turned slightly, with all the electrons free to relax, and the energy is mapped on E = −Σ J e·e over pairs of unit vectors, so a positive J favours parallel spins.", "The Curie–Weiss temperature is much rougher than an ordering temperature, and can have the wrong sign where couplings compete.", "A coupling's neighbours are the number of such pairs that an atom of its first site has, on average.", "The remaining notes are on the crystal's structure and ground state.", "r²SCAN puts the magnetic metals Cr, Fe and Co too low in energy beside many of their compounds, so one that has been made can seem unstable, most of all where that element is among its competing phases.", "r²SCAN can give a metal moments that are too large, or that the real one lacks, and can choose the wrong order."], "caution": "Some of these results are doubtful; see the notes after them.", "structure": {"cell": {"a": 4.19, "c": 6.702}, "sites": [["Y", "1a", 0, 0, 0], ["Sc", "1b", 0, 0, 0.5], ["Co", "2d", "1/3", "2/3", 0.3428], ["Ge", "2d", "1/3", "2/3", 0.7234]], "relaxed_in": "r²SCAN", "starting_structure": "a calculated one from the Alexandria database"}, "values": {"curie_temperature_K": 123, "mean_field_temperature_K": 288, "curie_weiss_temperature_K": 288, "model_keeps_the_order": true, "magnon_bandwidth_meV": 411, "mean_spins_with_what_they_induce_μB": {"Co": 1.08}, "chief_couplings": [{"pair": "Co–Co", "distance_Å": 3.21, "neighbours": 3, "J_meV": 34.0}, {"pair": "Co–Co", "distance_Å": 4.19, "neighbours": 6, "J_meV": -7.8}, {"pair": "Co–Co", "distance_Å": 5.19, "neighbours": 3, "J_meV": 1.0}, {"pair": "Co–Co", "distance_Å": 5.28, "neighbours": 3, "J_meV": -1.9}, {"pair": "Co–Co", "distance_Å": 6.67, "neighbours": 3, "J_meV": 3.1}, {"pair": "Co–Co", "distance_Å": 7.26, "neighbours": 6, "J_meV": -0.7}]}, "ground_state": {"method": "r²SCAN", "program": "dft", "energy_above_hull_meV_per_atom": 21, "magnetic_order": "ferromagnetic"}, "notes_on_the_results": {"notes": ["In this calculation it is a metal. The moments on Y (0.16 μB) and Sc (0.16 μB) count as induced, and not as spins. Induced moments are by Hirshfeld's partitioning.", "All of one atom's couplings add up to: Co +74.5 meV. The model fades them out between 12 and 24 Å, and each sum is of the faded ones, though the chief couplings are given whole.", "In the model this order is stable against every small turn, so no spiral, canting or other order lies lower.", "Moments this small change their size as they turn, which the model leaves out, so the temperatures may be wrong by a factor of two or more. Couplings that oppose this order cancel 51% of those that favour it. The Monte Carlo's figure is sensitive to errors in that share.", "The magnons are from linear spin-wave theory without anisotropy, and the stiffness D of ħω = Dq² is 542 meV Å², the geometric mean of three principal values that run from 410 to 940. That is an exchange stiffness A of 4.6 pJ/m. But the long waves depend too much on distant couplings for that to be given as a value. The higher magnons would be broadened by the electrons' spin flips. The model holds these small moments at a fixed size, so its magnons may be far off.", "The response is on a k-mesh of 1,125 points, with a smearing of 0.1 eV.", "A metal's distant couplings converge slowly. In our test on 142 metals of up to 16 atoms, by the force theorem, a k-mesh 1.5 times as fine, with the couplings faded out by 36 Å, changed the mean-field temperature by a median 1%. It changed those stiffnesses and magnon speeds that we would give as values by a median 3%, and one in ten by over 14%, and it reversed the order's stability against small turns in 9 of the metals."]}, "run_times": {"this_property": ["r²SCAN single point (6 atoms, 196 k-points, spin-polarised, light settings): 9 s on 4 vCPUs (AMD EPYC).", "r²SCAN single point with exchange couplings (6 atoms, 1,125 k-points, spin-polarised): 8.3 min on 8 vCPUs (Intel Xeon).", "UppASD, classical Heisenberg Monte Carlo temperature scan with the model's ground state and spin waves (2 spins and 1,155 couplings per cell, supercells of some thousands of spins): 5.3 min on 4 vCPUs (AMD EPYC).", "Together these used 88 vCPU-minutes."]}}